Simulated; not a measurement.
{"formula": "LaGa2Bi", "space_group": "P4/mmm", "property": "electric field gradients and quadrupole couplings", "method": {"name": "r²SCAN+rVV10", "program": "dft", "known_error": "In our tests on 74 crystals, 83 quadrupole couplings of various elements lay typically 10% from the measured ones, and within 25% four times in five, though small ones can be far off."}, "notes": ["The gradients are for atoms at rest. Vzz is the tensor's principal value of largest size. A coupling is the size of eQVzz/h, for the isotope's tabulated quadrupole moment Q (Stone, IAEA, INDC(NDS)-0833, 2021, and for Bi arXiv:2503.19488). The gradients are calculated with harder PAW data than usual, which can change the gradients at elements other than Bi by about a tenth.", "Spin–orbit coupling is left out, which can move the gradients at and beside Bi. In our tests it moved some heavy elements' by next to nothing, and Bi's in Bi₂Se₃ by over half."], "caution": "Some of these results are doubtful; see the notes after them.", "values": {"sites": {"La": {"Vzz_1e21_V_per_m2": -5.28, "asymmetry": 0.0, "isotope": "139La", "quadrupole_coupling_size_MHz": 26.3, "highest_NQR_line_MHz": 5.63}, "Ga": {"Vzz_1e21_V_per_m2": -6.87, "asymmetry": 0.94, "isotope": "69Ga", "quadrupole_coupling_size_MHz": 28.4, "highest_NQR_line_MHz": 16.1}, "Bi": {"Vzz_1e21_V_per_m2": 43.2, "asymmetry": 0.0, "Vzz_axis": "along c", "isotope": "209Bi", "quadrupole_coupling_size_MHz": 440, "highest_NQR_line_MHz": 73.4}}}, "structure": {"cell": {"a": 4.702, "c": 4.489}, "sites": [["La", "1a", 0, 0, 0], ["Ga", "2e", 0, 0.5, 0.5], ["Bi", "1c", 0.5, 0.5, 0]], "relaxed_in": "r²SCAN+rVV10", "starting_structure": "a calculated one from the Alexandria database"}, "ground_state": {"method": "r²SCAN+rVV10", "program": "dft", "energy_above_hull_meV_per_atom": 152, "magnetic_order": "none"}, "notes_on_the_results": {"notes": ["By Löwdin's projections, Bi's p orbital along the axis of Vzz holds 0.94 electrons, and the two across it 1.08 each on average. These counts move charge from anions to cations, so they compare only between sites with like neighbours, and to about 0.03 electron. In our tests an imbalance of under 0.2 electron followed the gradient poorly.", "At La and Ga, a coarser mesh of k-points may change the gradient by up to a quarter, or by 0.04 × 10²¹ V/m² where it is small.", "Where the asymmetry is near 1, Vzz's sign and axis say little."]}, "run_times": {"this_property": ["r²SCAN+rVV10 single point with electric field gradients, 2 runs (4 atoms, 800 eV cutoff): 29 s (3,888 k-points) and 42 s (9,826 k-points) on 16 vCPUs (AMD EPYC).", "r²SCAN+rVV10 single point (4 atoms, 2,000 k-points): 22 s on 4 vCPUs (AMD EPYC).", "Together these used 20 vCPU-minutes."]}}